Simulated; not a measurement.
{"formula": "TlGe2VBr8", "space_group": "P-3", "property": "magnetic ground state among collinear orders", "method": {"name": "r²SCAN+U+rVV10 (U = 1 eV on V)", "program": "dft", "known_error": "On oxides and halides with a U in our tests, it told rightly whether a magnet has a net moment or is an antiferromagnet in 158 of 184, missed measured ordered moments by 0.3 μB on average, and gave an order to 10 of 11 that really have none. Its competing phases and elements may have used any of our builds. Put on one zero, their energies agreed within 0.13 meV per atom in nine of ten, but about one magnetic run in fifty ended in another state."}, "notes": ["The moments are spins alone, and a site's is that within a sphere whose radius is about 0.4 of its atom's shortest bond.", "The values with spin–orbit coupling rest on a further run, with no atom moved and the spins started along c. All the others leave it out.", "In our tests on five chlorides and bromides, the gap in r²SCAN with a U was up to 1.5 eV too narrow.", "The nearest spins form triangles, whose three spins can't all be opposed. So a non-collinear order, which this search leaves out, may be lower."], "caution": "Some of these results are doubtful; see the notes after them.", "values": {"magnetic_order": "antiferromagnetic", "kind_of_order_is_decided_in_this_method": false, "net_moment_μB_per_formula_unit": 0.0, "site_moments_μB": {"V": [1.84, -1.84]}, "with_spin_orbit": {"sizes_of_spin_moments_μB": {"V": 1.84}}, "without_it_on_the_same_k_points": {"sizes_of_spin_moments_μB": {"V": 1.84}}, "list_of_orders": [{"order": "the ground state's order (spins opposed in 2/3 of the V–V pairs at 6.93 Å and all at 8.47 Å)", "energy_meV_per_magnetic_atom": -0.4}, {"order": "spins opposed in 2/3 of the V–V pairs at 6.93 Å and none at 8.47 Å", "energy_meV_per_magnetic_atom": -0.3}, {"order": "spins opposed in none of the V–V pairs at 6.93 Å and all at 8.47 Å", "energy_meV_per_magnetic_atom": -0.1}, {"order": "parallel spins", "energy_meV_per_magnetic_atom": 0}]}, "structure": {"cell": {"a": 6.932, "c": 8.471}, "sites": [["Tl", "1a", 0, 0, 0], ["Ge", "2d", "1/3", "2/3", 0.3314], ["V", "1b", 0, 0, 0.5], ["Br", "2d", "1/3", "2/3", 0.0475], ["Br", "6g", 0.0689, 0.3265, 0.6745]], "relaxed_in": "r²SCAN+U+rVV10 (U = 1 eV on V)", "starting_structure": "a calculated one from the Alexandria database"}, "ground_state": {"method": "r²SCAN+U+rVV10", "program": "dft", "energy_above_hull_meV_per_atom": 61}, "notes_on_the_results": {"notes": ["By their coarse meshes of k-points, the list's energies can be several meV off.", "The lowest orders that were compared lie within 1 meV per magnetic atom of each other, so in this method the crystal would order only below about 10 K, if at all, unless other pairs of spins couple more strongly.", "The crystal's relaxation began in space group P-1 with 12 atoms in the primitive cell, and ended within 0.03 Å of the higher symmetry of space group P-3.", "The magnetic order is undecided, since the lowest states are too close to rank with confidence. One of them has a net moment of 2.0 μB per formula unit, and the values are for another. Spins are opposed in 2/3 of the V–V pairs at 6.93 Å and in all at 8.47 Å. The spins form alternating (0 1 −1) layers, 4.9 Å apart. With its spins parallel, the net moment is 2.00 μB per formula unit, which counts the spin outside the spheres too.", "This is the lowest state found from nine collinear starts. The list's distances and energies, per V, are from rougher runs with fewer k-points, on the structure relaxed from parallel spins. With the two compared states relaxed and with the full k-points, this state lies 0.4 meV per V below parallel spins. The gap depends on the order: in r²SCAN+U+rVV10 and on the same k-points, another state, with a net moment of 2.0 μB per formula unit, has a gap that is 0.09 eV narrower. The list leaves out the state without moments, which lies at +1818.", "The electrons with a U may settle in several states, and this is the lowest that a search found in this cell."]}}